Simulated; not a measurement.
{"formula": "Rb2NaP", "space_group": "P6_3/mmc", "property": "spin–orbit splittings at the band edges", "method": {"name": "r²SCAN with spin–orbit coupling", "program": "dft", "known_error": "In our tests on 11 semiconductors with no atom heavier than tellurium, r²SCAN's split-off energies were typically 5% under the measured ones (in Carrier and Wei, arXiv:cond-mat/0403409), while its gaps are usually too narrow, and its spin splittings have had only one test against measurement (Sakano et al., arXiv:1205.3005)."}, "notes": ["The bands, and so the gap, were made self-consistent with spin–orbit coupling, with no atom moved.", "The crystal has an inversion, which with time reversal keeps every level twofold, so no band's spins are split."], "caution": "The crystal's structure or ground state is in some doubt; see the notes after the results.", "structure": {"cell": {"a": 5.275, "c": 10.976}, "sites": [["Rb", "4f", "1/3", "2/3", 0.5868], ["Na", "2b", 0, 0, 0.25], ["P", "2c", "1/3", "2/3", 0.25]], "relaxed_in": "r²SCAN+rVV10", "starting_structure": "a calculated one, made by putting other elements into a structure from the Materials Project or the Crystallography Open Database and relaxing it with the learned potential PET-OMat"}, "values": {"r²SCAN_gap_without_the_coupling_eV": 0.7, "r²SCAN_gap_with_the_coupling_eV": 0.69, "valence_top_at": "Γ", "conduction_bottom_at": "Γ", "valence_spin_splitting_meV": 0, "valence_spin_splitting_coefficient_α_eV_Å": 0, "conduction_spin_splitting_meV": 0, "conduction_spin_splitting_coefficient_α_eV_Å": 0}, "ground_state": {"method": "r²SCAN+rVV10", "program": "dft", "energy_above_hull_meV_per_atom": 0, "magnetic_order": "none"}, "notes_on_the_results": {"notes": ["Without the coupling, neither edge is a threefold level that lies clear of the other bands, so no split-off energy is given.", "The remaining notes are on the crystal's structure and ground state.", "At its size, the gap in r²SCAN+rVV10 is typically 20 to 40% too narrow, by our tests, and can be under half the real one."]}, "run_times": {"this_property": ["r²SCAN single point, 2 runs (8 atoms): 5 s (75 k-points) and 9 s (196 k-points) on 4 vCPUs (AMD EPYC).", "r²SCAN single point with band energies, 2 runs (8 atoms, 108 k-points): 5 s (bands at 3 k-points) and 12 s (bands at 60 k-points) on 4 vCPUs (AMD EPYC).", "r²SCAN+SOC single point with band energies (8 atoms, 75 k-points, with a search for the band edges over many further k-points): 7 s on 16 vCPUs (AMD EPYC).", "Together these used 3.9 vCPU-minutes."]}}